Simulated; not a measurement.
{"material": "In₂Se₃-tet on SiH", "family": "stacked monolayers of unlike semiconductors", "design": {"first": "SiH", "second": "In2Se3-tet"}, "what": "The band offsets of one monolayer on another. The barrier for an electron is the second sheet's conduction edge less the first's, and for a hole the first's valence edge less the second's. Where a sheet's two faces are of different elements, the one named last faces the other sheet. A polar sheet's free structure may be given either way up. No sheet's stability was tested. Structures are Cartesian, in Å.", "method": "The programs are VASP 6.6.1 (our patched build r9) and our DFT code, both without spin polarisation. Each free sheet is relaxed in r²SCAN+rVV10 in VASP, within its structure type, after a rough relaxation in PBEsol. Its band edges against the vacuum are from HSE06 in VASP, plus a shift by spin–orbit coupling. Its r²SCAN edges, which are given for comparison, are also VASP's, without the coupling. For SiH, the spin–orbit shift is from r²SCAN in VASP. For In₂Se₃-tet, the spin–orbit shift is from r²SCAN in VASP. The rise in the vacuum level across In₂Se₃-tet is from HSE06 in VASP, without the coupling. A slightly strained common cell gives the spacing, the binding and the dipole that joining makes, which is added to the offsets. The stack is relaxed in r²SCAN+rVV10 in VASP, with no dipole correction, and then in our DFT code, with a dipole correction, to forces of 0.03 eV/Å. Its binding and dipole are from single points in r²SCAN+rVV10 in our DFT code, with a dipole correction and without spin–orbit coupling. The common cell stands for a twisted or incommensurate stack, on which the spacing and binding depend. The sheets' mixing of states and screening of each other are left out, as are excitons, and an alloy is one ordered cell. The check against measurements used only VASP, with spin–orbit shifts from r²SCAN, so the steps in our DFT code are untested against measurement.", "check_against_measurements": {"summary": "No barrier for electrons was scored against a measurement in this family. Five between dichalcogenides of Mo, W or Pt were missed by 0.07 eV on average (Baranowski 2017, Li 2021, Catanzaro 2023, Zhao 2024, Zhang 2025). The one that was found for another sheet, from MoS₂ into BN, is converted from two measurements for holes that disagree (Xing 2020, Huberich 2026), and the calculation is 1.3 eV under their mean. The barrier for holes failed its check, mostly through doubtful measurements that it missed by up to 2.8 eV, as from WSe₂ into SnS₂ (Zribi 2019). It was 0.4 to 0.5 eV too small into BN from three dichalcogenides (Ulstrup 2019, Sushko 2020, Magorrian 2022), and 0.4 too large from MoSe₂ into PbI₂ (Xiao 2020). From WS₂ into GaS it is 0.97 eV, against 0.58 for stoichiometric GaS and 0.92 for a sulphur-poor film (Lu 2021). The least change below is a guess from those misses. No binding energy was checked.", "properties": {"barrier for electrons": {"bar": "unchecked", "least_change_taken_as_resolved": "0.6 eV"}}, "failed": {"barrier for holes": "an error in a change of 1.12 eV, against a bar of 0.35 and 1.07 for predicting no change, mostly through three doubtful measurements among nine"}}, "caution": "Some of these results are doubtful; see the notes after them.", "first": {"name": "SiH", "formula": "SiH", "structure_type": "a honeycomb capped on both sides", "edges_against_the_facing_vacuum_eV": {"r2SCAN": {"valence": -5.288, "conduction": -2.831}, "HSE06": {"valence": -5.566, "conduction": -2.642}, "HSE06_with_spin_orbit_shift": {"valence": -5.55, "conduction": -2.643}}, "edges_in_this_cell's_zone": ["Γ", "M"], "gap_eV": 2.907, "least_direct_gap_eV": 3.195, "vacuum_rise_from_far_to_facing_side_eV": -0.0, "before_relaxing": {"symbols": ["H", "Si", "Si", "H"], "cell": [[3.7074, 0.0, 0.0], [-1.8537, 3.210703, 0.0], [0.0, 0.0, 17.428893]], "positions": [[0.0, 0.0, 7.0], [0.0, 0.0, 8.42], [-0.0, 2.140468, 9.008893], [-0.0, 2.140468, 10.428893]]}, "relaxed": {"symbols": ["H", "Si", "Si", "H"], "cell": [[3.856507, 0.0, 0.0], [-1.928253, 3.339833, 0.0], [0.0, 0.0, 17.708693]], "positions": [[0.0, 0.0, 7.0], [0.0, 0.0, 8.491607], [0.0, 2.226555, 9.217086], [0.0, 2.226555, 10.708693]]}}, "second": {"name": "In2Se3-tet", "formula": "In2Se3", "structure_type": "the polar α form, whose octahedral In is nearer the other sheet for oct, and whose tetrahedral In for tet", "edges_against_the_facing_vacuum_eV": {"r2SCAN": {"valence": -5.31, "conduction": -4.104}, "HSE06": {"valence": -5.556, "conduction": -3.999}, "HSE06_with_spin_orbit_shift": {"valence": -5.501, "conduction": -3.997}}, "edges_in_this_cell's_zone": ["Γ", "Γ"], "gap_eV": 1.504, "least_direct_gap_eV": 1.504, "vacuum_rise_from_far_to_facing_side_eV": -1.433, "before_relaxing": {"symbols": ["Se", "In", "Se", "In", "Se"], "cell": [[4.0348, 0.0, 0.0], [-2.0174, 3.494239, 0.0], [0.0, 0.0, 20.217328]], "positions": [[0.0, 0.0, 7.0], [0.0, 2.329493, 8.199109], [0.0, 2.329493, 10.819109], [2.0174, 1.164746, 12.018218], [0.0, 0.0, 13.217328]]}, "relaxed": {"symbols": ["Se", "In", "Se", "In", "Se"], "cell": [[4.032916, 0.0, 0.0], [-2.016458, 3.492607, 0.0], [0.0, 0.0, 20.744168]], "positions": [[0.0, 0.0, 7.0], [-0.0, 2.328405, 8.237844], [-0.0, 2.328405, 10.748834], [2.016458, 1.164202, 12.42927], [0.0, 0.0, 13.744168]]}}, "alignment": "type I, with both carriers lowest in In₂Se₃-tet", "barriers_from_first_into_second_eV": {"electron": -1.333, "hole": -0.07}, "stack": {"principal_strains": [[0.0024, 0.0024], [-0.0023, -0.0023]], "spacing_A": 2.662, "rigid_binding_meV_per_A2": 8.15, "rise_of_second_sheet_by_the_dipole_eV": 0.022, "before_relaxing": {"symbols": ["H", "Si", "Si", "H", "H", "Si", "Si", "H", "H", "Si", "Si", "H", "H", "Si", "Si", "H", "H", "Si", "Si", "H", "H", "Si", "Si", "H", "H", "Si", "Si", "H", "H", "Si", "Si", "H", "H", "Si", "Si", "H", "H", "Si", "Si", "H", "H", "Si", "Si", "H", "H", "Si", "Si", "H", "H", "Si", "Si", "H", "Se", "In", "Se", "In", "Se", "Se", "In", "Se", "In", "Se", "Se", "In", "Se", "In", "Se", "Se", "In", "Se", "In", "Se", "Se", "In", "Se", "In", "Se", "Se", "In", "Se", "In", "Se", "Se", "In", "Se", "In", "Se", "Se", "In", "Se", "In", "Se", "Se", "In", "Se", "In", "Se", "Se", "In", "Se", "In", "Se", "Se", "In", "Se", "In", "Se", "Se", "In", "Se", "In", "Se"], "cell": [[13.93767, 0.0, 0.0], [-6.968834, 12.070377, 0.0], [0.0, 0.0, 27.170861]], "positions": [[-3.216384, 11.141886, 7.0], [-3.216384, 11.141886, 8.491607], [-1.608192, 9.594402, 9.217086], [-1.608192, 9.594402, 10.708693], [0.536065, 10.213396, 7.0], [0.536065, 10.213396, 8.491607], [2.144258, 8.665912, 9.217086], [2.144258, 8.665912, 10.708693], [4.288515, 9.284905, 7.0], [4.288515, 9.284905, 8.491607], [5.896707, 7.737421, 9.217086], [5.896707, 7.737421, 10.708693], [8.040964, 8.356415, 7.0], [8.040964, 8.356415, 8.491607], [9.649157, 6.808931, 9.217086], [9.649157, 6.808931, 10.708693], [-2.144256, 7.427924, 7.0], [-2.144256, 7.427924, 8.491607], [-0.536064, 5.88044, 9.217086], [-0.536064, 5.88044, 10.708693], [1.608193, 6.499434, 7.0], [1.608193, 6.499434, 8.491607], [3.216386, 4.95195, 9.217086], [3.216386, 4.95195, 10.708693], [5.360643, 5.570943, 7.0], [5.360643, 5.570943, 8.491607], [6.968835, 4.023459, 9.217086], [6.968835, 4.023459, 10.708693], [9.113092, 4.642453, 7.0], [9.113092, 4.642453, 8.491607], [10.721285, 3.094969, 9.217086], [10.721285, 3.094969, 10.708693], [-1.072128, 3.713962, 7.0], [-1.072128, 3.713962, 8.491607], [0.536064, 2.166478, 9.217086], [0.536064, 2.166478, 10.708693], [2.680321, 2.785472, 7.0], [2.680321, 2.785472, 8.491607], [4.288514, 1.237988, 9.217086], [4.288514, 1.237988, 10.708693], [6.432771, 1.856981, 7.0], [6.432771, 1.856981, 8.491607], [8.040963, 0.309497, 9.217086], [8.040963, 0.309497, 10.708693], [10.18522, 0.928491, 7.0], [10.18522, 0.928491, 8.491607], [4.824579, 11.451383, 9.217086], [4.824579, 11.451383, 10.708693], [0.0, 0.0, 7.0], [0.0, 0.0, 8.491607], [-5.360641, 10.522893, 9.217086], [-5.360641, 10.522893, 10.708693], [3.794418, 10.228647, 13.426693], [4.955891, 8.216917, 14.664537], [4.955891, 8.216917, 17.175527], [2.632946, 8.216918, 18.855963], [3.794418, 10.228647, 20.170861], [7.278836, 8.216918, 13.426693], [8.440308, 6.205188, 14.664537], [8.440308, 6.205188, 17.175527], [6.117363, 6.205189, 18.855963], [7.278836, 8.216918, 20.170861], [-3.174417, 10.228647, 13.426693], [-2.012944, 8.216917, 14.664537], [-2.012944, 8.216917, 17.175527], [-4.335889, 8.216918, 18.855963], [-3.174417, 10.228647, 20.170861], [0.310001, 8.216918, 13.426693], [1.471473, 6.205188, 14.664537], [1.471473, 6.205188, 17.175527], [-0.851472, 6.205189, 18.855963], [0.310001, 8.216918, 20.170861], [3.794418, 6.205188, 13.426693], [4.955891, 4.193459, 14.664537], [4.955891, 4.193459, 17.175527], [2.632945, 4.193459, 18.855963], [3.794418, 6.205188, 20.170861], [7.278835, 4.193459, 13.426693], [8.440308, 2.181729, 14.664537], [8.440308, 2.181729, 17.175527], [6.117363, 2.18173, 18.855963], [7.278835, 4.193459, 20.170861], [10.763253, 2.181729, 13.426693], [11.924725, 0.17, 14.664537], [11.924725, 0.17, 17.175527], [9.60178, 0.17, 18.855963], [10.763253, 2.181729, 20.170861], [-3.174417, 6.205188, 13.426693], [-2.012944, 4.193459, 14.664537], [-2.012944, 4.193459, 17.175527], [9.60178, 4.193459, 18.855963], [-3.174417, 6.205188, 20.170861], [0.31, 4.193459, 13.426693], [1.471473, 2.181729, 14.664537], [1.471473, 2.181729, 17.175527], [-0.851472, 2.18173, 18.855963], [0.31, 4.193459, 20.170861], [3.794418, 2.181729, 13.426693], [4.95589, 0.17, 14.664537], [4.95589, 0.17, 17.175527], [2.632945, 0.17, 18.855963], [3.794418, 2.181729, 20.170861], [7.278835, 0.17, 13.426693], [1.471474, 10.228647, 14.664537], [1.471474, 10.228647, 17.175527], [-0.851472, 10.228647, 18.855963], [7.278835, 0.17, 20.170861], [0.31, 0.17, 13.426693], [-5.497361, 10.228647, 14.664537], [-5.497361, 10.228647, 17.175527], [6.117363, 10.228647, 18.855963], [0.31, 0.17, 20.170861]]}, "relaxed": {"symbols": ["H", "Si", "Si", "H", "H", "Si", "Si", "H", "H", "Si", "Si", "H", "H", "Si", "Si", "H", "H", "Si", "Si", "H", "H", "Si", "Si", "H", "H", "Si", "Si", "H", "H", "Si", "Si", "H", "H", "Si", "Si", "H", "H", "Si", "Si", "H", "H", "Si", "Si", "H", "H", "Si", "Si", "H", "H", "Si", "Si", "H", "Se", "In", "Se", "In", "Se", "Se", "In", "Se", "In", "Se", "Se", "In", "Se", "In", "Se", "Se", "In", "Se", "In", "Se", "Se", "In", "Se", "In", "Se", "Se", "In", "Se", "In", "Se", "Se", "In", "Se", "In", "Se", "Se", "In", "Se", "In", "Se", "Se", "In", "Se", "In", "Se", "Se", "In", "Se", "In", "Se", "Se", "In", "Se", "In", "Se", "Se", "In", "Se", "In", "Se"], "cell": [[13.93767, 0.0, 0.0], [-6.968834, 12.070377, 0.0], [0.0, 0.0, 27.239945]], "positions": [[-3.129611, 10.985694, 7.147252], [-3.106068, 11.059289, 8.638682], [-1.489415, 9.537466, 9.388743], [-1.489882, 9.543252, 10.881487], [0.65198, 10.013023, 7.153381], [0.65666, 10.129701, 8.642228], [2.268268, 8.618155, 9.433274], [2.28485, 8.653677, 10.925459], [4.32511, 9.25772, 7.157819], [4.388807, 9.23906, 8.649924], [6.00473, 7.652209, 9.260458], [6.013086, 7.552542, 10.749857], [8.118653, 8.415806, 7.062853], [8.139176, 8.32383, 8.552727], [9.734354, 6.730635, 9.192625], [9.642566, 6.622139, 10.678389], [-1.929694, 7.407265, 7.142645], [-2.015266, 7.379037, 8.63321], [-0.436394, 5.82774, 9.40797], [-0.498789, 5.821856, 10.899164], [1.689265, 6.489523, 7.228897], [1.721367, 6.449149, 8.721982], [3.362282, 4.871578, 9.305415], [3.479834, 4.814093, 10.792232], [5.336736, 5.593106, 6.956625], [5.445951, 5.523684, 8.44314], [7.095442, 3.954623, 9.0199], [7.141795, 3.924594, 10.51169], [9.304869, 4.650096, 6.83958], [9.24417, 4.602907, 8.329035], [10.816654, 3.059889, 9.14032], [10.696977, 3.101869, 10.627561], [-0.799272, 3.720331, 7.123464], [-0.919657, 3.674875, 8.611137], [0.664178, 2.117791, 9.376588], [0.685649, 2.142079, 10.869232], [2.729985, 2.710681, 7.097429], [2.791417, 2.715335, 8.589238], [4.44439, 1.179212, 9.238466], [4.568341, 1.218766, 10.725667], [6.494797, 1.681989, 6.878704], [6.543868, 1.768498, 8.367177], [8.172745, 0.281147, 9.170847], [8.182936, 0.409019, 10.657995], [10.401118, 0.797373, 6.97515], [10.331241, 0.864254, 8.464204], [4.932887, 11.420796, 9.331304], [4.87694, 11.495351, 10.821379], [0.157503, -0.044996, 7.1698], [0.128133, -0.050628, 8.662957], [-5.250957, 10.452052, 9.378572], [-5.265225, 10.403767, 10.870894], [3.68876, 10.272762, 13.426674], [4.863019, 8.27051, 14.673495], [4.859715, 8.269935, 17.180497], [2.527659, 8.270046, 18.851157], [3.687762, 10.276976, 20.176416], [7.193406, 8.268891, 13.435801], [8.35081, 6.255426, 14.683259], [8.340545, 6.255686, 17.190157], [6.013011, 6.258477, 18.871074], [7.175592, 8.269468, 20.183916], [-3.27812, 10.28331, 13.425964], [-2.111723, 8.268163, 14.665567], [-2.117015, 8.268108, 17.173548], [-4.439756, 8.264803, 18.867499], [-3.275438, 10.275642, 20.179052], [0.203229, 8.262311, 13.408842], [1.366105, 6.253809, 14.657751], [1.370174, 6.255918, 17.166462], [-0.952025, 6.255036, 18.85387], [0.207352, 8.265636, 20.169328], [3.697137, 6.269713, 13.426219], [4.847072, 4.253476, 14.677303], [4.853301, 4.246354, 17.184912], [2.533924, 4.245527, 18.859696], [3.686256, 6.262094, 20.17444], [7.177982, 4.247206, 13.449514], [8.331747, 2.22608, 14.686359], [8.336498, 2.232646, 17.193294], [6.014195, 2.230987, 18.875804], [7.174101, 4.246378, 20.185247], [10.656262, 2.2148, 13.446284], [11.822703, 0.204594, 14.679428], [11.823874, 0.219045, 17.18645], [9.499232, 0.222552, 18.869656], [10.664654, 2.231314, 20.185114], [-3.264173, 6.243745, 13.436181], [-2.1088, 4.230203, 14.677481], [-2.115283, 4.23869, 17.184532], [9.500935, 4.243629, 18.877479], [-3.270478, 6.257151, 20.179721], [0.209538, 4.230719, 13.423726], [1.360283, 2.223798, 14.675656], [1.368248, 2.227357, 17.182905], [-0.94945, 2.232576, 18.869469], [0.21244, 4.249109, 20.17435], [3.681628, 2.242768, 13.43572], [4.840948, 0.225312, 14.678385], [4.849573, 0.224906, 17.18551], [2.531102, 0.219015, 18.870738], [3.689311, 2.234982, 20.182428], [7.161398, 0.219766, 13.44059], [1.362353, 10.26936, 14.66446], [1.366889, 10.28099, 17.172607], [-0.955501, 10.276204, 18.857871], [7.174573, 0.21418, 20.179955], [0.203706, 0.209991, 13.424525], [-5.593541, 10.280881, 14.679002], [-5.599747, 10.280984, 17.185996], [6.014917, 10.28144, 18.869523], [0.20829, 0.221043, 20.185754]]}}, "notes_on_the_results": {"warnings": ["One barrier is too near zero for this method to settle the type of alignment.", "In this cell SiH ripples by 0.4 Å from crest to trough, in r²SCAN+rVV10. The spacing is between the faces' mean heights, and the binding is against the sheets held in that shape."]}, "run_times": ["relaxation in r²SCAN+rVV10, in our DFT code (112 atoms): 138 s on 16 vCPUs (AMD EPYC).", "single point in r²SCAN+rVV10, in our DFT code, 3 runs (52 to 112 atoms): 12 to 63 s each on 16 vCPUs (AMD EPYC, Intel Xeon)."]}